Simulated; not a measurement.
{"material": "amorphous SiO₂/largely crystalline HfO₂ with an oxide layer of 75% V and 25% Be", "family": "dipole layers between amorphous silica and largely crystalline hafnia", "design": {"dopant": "Be", "codopant": "V", "share": 75}, "added_cations_1e14_per_cm2": {"Be": 1.81, "V": 5.44}, "method": "Learned potentials made this structure. NEP89 quenched the two films, and PET-MAD relaxed them, and then, with every mass set to 25 u, melted the middle of the stack at 5000 K, held it at 3200 K for 4.5 ps, cooled it to 1400 K in 9 ps and then to 100 K, and relaxed it. r²SCAN at 500 eV (PAW, Γ point, dipole correction) then relaxed it for up to 12 steps, towards 0.12 eV/Å. Atoms tagged 0 stayed where the potentials put them, and those tagged 2 moved as one body. The undoped stacks' and crystalline oxides' values were calculated beforehand in the DFT code, with the same PAW files. A threshold shift is the vacuum step of a blank, which is the same stack with a layer of HfO₂, less this stack's.", "check_against_measurements": "This method missed its check: for six elements, differences between mean shifts were 0.32 V off, where 0.25 was allowed and predicting no change gives 0.44. That supports a large change's direction, and not its size. The other quantities are unchecked. No measured shift was compared for Be. No measured shift was compared for V.", "limits": "There is no silicon channel, gate metal or fixed charge, and the layer was put at the interface by hand. The potentials have no explicit long-range electrostatics. PET-MAD's energies favour large dipoles more than r²SCAN's do, so it probably exaggerates differences between layers. The slab's free faces can set its gap. The melt's height is fixed by an assumed volume for each oxide, which the added thickness mostly repeats.", "note": "This is one small glass. Its step scatters from glass to glass by 0.6 to 1.2 V, depending on the layer, so only the mean of many is a prediction. A state's shares are as the DFT code divides it among the atoms, and another division would give other shares.", "zero_of_the_shifts": "The blank only adds HfO₂ to HfO₂, which should shift nothing, yet its vacuum step lies 0.26 ± 0.05 V from that of the stack with no layer, for an unknown cause. So the zero of these shifts is unsure by about that much, and those from the blank were mostly more negative than the measured ones.", "threshold_shift_of_all_cells_V": {"mean": 0.0, "standard_error": 0.072, "cells": 127, "mean_from_the_stack_with_no_layer": 0.265}, "r2SCAN": {"vacuum_step_hafnia_less_silica_eV": -0.805, "slab_gap_eV": 2.14, "highest_filled_state_shares": {"Si": 0.0, "O": 0.95, "Hf": 0.05, "V": 0.0, "Be": 0.0}, "lowest_empty_state_shares": {"Si": 0.02, "O": 0.23, "Hf": 0.0, "V": 0.75, "Be": 0.0}, "threshold_shift_V": -0.796, "largest_force_left_eV_per_angstrom": 0.106, "dopants": {"Be": {"effective_coordination_number": 3.44, "oxygen_bond_angstrom": 1.596, "share_of_its_oxygens_on_Si": 0.67, "share_of_its_oxygens_on_Hf": 0.33}, "V": {"effective_coordination_number": 3.82, "oxygen_bond_angstrom": 1.713, "share_of_its_oxygens_on_Si": 0.29, "share_of_its_oxygens_on_Hf": 0.54}}, "Si_O_Si_bridges": 41, "oxygens_on_one_Si": 15, "O_O_bonds": 0}, "structure_from_the_learned_potentials": {"cell_angstrom": [10.5, 10.5, 29.0], "elements": "Si Si Si Si O Si O O O O O O O O Si O Si O O O O Si Si O Si O Si Si O Si O Si O O Si O O Si Si O Si O O O Si O Si O O O O O O O O Si O O O Si O O O O O O Si O O O Si O O O O Hf Hf Hf O O Hf O Hf O Hf O O Hf O O Hf Hf O O Hf Hf O O Hf Hf O O O O Hf O O Hf O Hf O O Hf O O O O O O O Hf O O O O Hf Hf O O O O O Hf Hf O O O O O O O O Hf Hf O V O O V V O O O O O O O O O O O Be O Be V O V O V", "tags": "1011010101001010100110011001000000101001000111001101111100101101010111101222222221111221111221211111112211122121212122121112112122111222121222221111111111111111111111111", "positions_angstrom": [[6.968, 10.178, 10.158], [0.029, 0.477, 6.076], [7.133, 2.615, 10.819], [1.396, 1.107, 9.798], [0.359, 4.674, 5.437], [0.373, 3.792, 11.129], [9.82, 3.483, 7.459], [9.455, 9.157, 11.73], [0.684, 6.24, 7.647], [7.337, 1.007, 10.995], [0.181, 1.954, 5.425], [3.672, 9.9, 7.728], [10.473, 7.427, 10.005], [10.15, 7.222, 5.448], [4.781, 3.861, 9.34], [7.643, 7.976, 5.526], [10.358, 6.09, 9.045], [6.54, 6.491, 7.324], [8.519, 3.264, 5.156], [5.678, 10.474, 9.219], [1.6, 3.896, 12.215], [5.299, 6.483, 8.336], [2.772, 0.63, 7.127], [7.76, 6.219, 13.004], [5.71, 9.033, 12.632], [7.267, 3.893, 7.378], [9.726, 9.904, 8.597], [3.493, 8.061, 16.108], [4.418, 3.445, 7.828], [9.18, 8.419, 5.953], [9.658, 9.838, 5.277], [4.358, 3.107, 6.257], [4.987, 6.878, 5.245], [2.139, 1.494, 8.355], [5.653, 5.646, 16.224], [1.559, 10.446, 6.285], [5.455, 7.564, 13.338], [0.732, 6.16, 6.017], [6.57, 6.749, 5.736], [5.323, 7.986, 8.842], [3.713, 6.039, 5.908], [9.44, 8.628, 7.572], [3.912, 6.239, 7.512], [5.732, 2.781, 10.026], [4.526, 9.358, 8.964], [3.061, 7.567, 14.662], [8.556, 4.02, 8.333], [9.779, 0.637, 7.521], [6.96, 3.134, 12.345], [10.435, 6.836, 12.602], [2.232, 6.563, 5.515], [0.505, 2.335, 10.388], [5.492, 5.328, 9.427], [3.578, 3.12, 19.151], [8.255, 3.246, 9.765], [0.153, 8.056, 11.525], [7.074, 5.351, 5.085], [8.817, 5.601, 8.656], [9.612, 4.198, 12.1], [9.993, 3.36, 5.848], [0.505, 4.893, 9.947], [2.407, 0.658, 11.014], [3.708, 4.437, 5.56], [0.5, 10.232, 9.542], [3.584, 1.677, 6.168], [2.733, 0.38, 18.2], [7.146, 3.866, 5.754], [3.476, 4.029, 10.303], [1.604, 8.733, 11.871], [8.32, 9.837, 9.385], [2.885, 9.649, 11.44], [5.812, 2.971, 5.524], [0.545, 2.57, 19.392], [0.766, 6.655, 23.862], [7.769, 6.655, 23.855], [4.269, 0.036, 22.384], [6.018, 2.701, 23.485], [7.768, 0.038, 22.386], [6.018, 4.171, 22.092], [9.521, 6.7, 21.899], [9.518, 2.7, 23.491], [3.462, 6.001, 12.452], [1.26, 9.434, 18.373], [8.387, 2.783, 19.692], [6.008, 3.098, 14.104], [6.02, 6.699, 21.899], [9.519, 4.172, 22.101], [4.539, 0.997, 16.823], [9.384, 5.364, 14.842], [4.299, 5.825, 20.124], [6.292, 8.543, 16.997], [7.769, 5.286, 22.382], [7.764, 3.848, 23.912], [0.857, 5.162, 20.341], [0.769, 5.288, 22.387], [9.674, 4.227, 19.432], [7.932, 9.553, 16.323], [7.932, 5.472, 20.229], [8.608, 5.991, 16.838], [2.405, 1.577, 19.794], [5.82, 5.114, 14.628], [4.48, 4.526, 16.617], [2.515, 1.452, 21.902], [2.517, 9.424, 22.101], [9.404, 1.076, 19.575], [0.886, 0.183, 20.177], [7.517, 2.863, 15.498], [0.766, 0.038, 22.388], [6.02, 1.448, 21.902], [5.988, 9.831, 19.833], [2.515, 6.703, 21.904], [9.637, 9.311, 14.274], [4.268, 5.287, 22.383], [5.959, 10.378, 17.906], [4.27, 6.653, 23.857], [6.024, 2.335, 17.573], [9.518, 9.423, 22.096], [4.269, 3.846, 23.91], [4.241, 0.179, 20.319], [6.019, 9.421, 22.095], [6.25, 6.536, 19.732], [7.386, 8.159, 20.405], [7.694, 7.445, 18.103], [0.768, 1.406, 23.862], [6.66, 5.268, 17.459], [9.229, 7.668, 19.741], [2.518, 2.7, 23.488], [6.87, 9.839, 13.467], [7.767, 9.097, 23.912], [0.765, 9.098, 23.913], [9.672, 9.403, 18.866], [0.35, 10.128, 16.675], [2.317, 6.284, 19.65], [2.517, 7.951, 23.489], [4.269, 9.095, 23.911], [0.769, 3.848, 23.915], [9.793, 6.142, 18.506], [7.769, 1.406, 23.861], [8.946, 4.046, 17.476], [4.268, 1.404, 23.856], [2.518, 4.173, 22.098], [9.518, 1.452, 21.905], [6.019, 7.949, 23.485], [9.517, 7.95, 23.485], [3.451, 8.993, 10.098], [7.677, 2.665, 17.207], [9.855, 7.603, 16.321], [5.323, 8.142, 18.862], [8.656, 10.062, 13.052], [3.256, 4.387, 12.02], [1.123, 7.866, 19.677], [8.634, 1.341, 17.586], [5.078, 1.632, 15.053], [4.431, 9.443, 16.119], [2.168, 5.118, 17.954], [2.428, 8.108, 17.312], [4.746, 7.016, 16.562], [2.912, 2.466, 16.699], [9.085, 1.075, 13.094], [6.436, 9.0, 11.164], [7.73, 0.212, 20.299], [6.577, 6.544, 14.047], [4.245, 3.456, 12.967], [3.9, 7.072, 13.514], [9.3, 5.612, 13.192], [6.975, 6.928, 15.602], [3.262, 3.836, 17.606], [4.165, 9.641, 12.487], [9.565, 9.208, 16.016]]}, "structure_after_r2SCAN": {"cell_angstrom": [10.5, 10.5, 29.0], "elements": "Si Si Si Si O Si O O O O O O O O Si O Si O O O O Si Si O Si O Si Si O Si O Si O O Si O O Si Si O Si O O O Si O Si O O O O O O O O Si O O O Si O O O O O O Si O O O Si O O O O Hf Hf Hf O O Hf O Hf O Hf O O Hf O O Hf Hf O O Hf Hf O O Hf Hf O O O O Hf O O Hf O Hf O O Hf O O O O O O O Hf O O O O Hf Hf O O O O O Hf Hf O O O O O O O O Hf Hf O V O O V V O O O O O O O O O O O Be O Be V O V O V", "tags": "1011010101001010100110011001000000101001000111001101111100101101010111101222222221111221111221211111112211122121212122121112112122111222121222221111111111111111111111111", "positions_angstrom": [[6.975, 10.214, 10.137], [0.029, 0.477, 6.076], [7.162, 2.632, 10.796], [1.413, 1.092, 9.788], [0.359, 4.674, 5.437], [0.435, 3.777, 11.065], [9.82, 3.483, 7.459], [9.455, 9.116, 11.661], [0.684, 6.24, 7.647], [7.333, 1.031, 10.979], [0.181, 1.954, 5.425], [3.672, 9.9, 7.728], [10.509, 7.453, 9.94], [10.15, 7.222, 5.448], [4.793, 3.861, 9.335], [7.643, 7.976, 5.526], [10.365, 6.087, 9.033], [6.54, 6.491, 7.324], [8.519, 3.264, 5.156], [5.693, 10.495, 9.184], [1.621, 3.874, 12.191], [5.299, 6.483, 8.336], [2.772, 0.63, 7.127], [7.898, 6.3, 12.723], [5.752, 9.05, 12.606], [7.267, 3.893, 7.378], [9.726, 9.904, 8.597], [3.78, 7.938, 16.05], [4.418, 3.445, 7.828], [9.18, 8.419, 5.953], [9.658, 9.838, 5.277], [4.358, 3.107, 6.257], [4.987, 6.878, 5.245], [2.139, 1.494, 8.355], [5.977, 5.603, 15.964], [1.559, 10.446, 6.285], [5.512, 7.553, 13.225], [0.732, 6.16, 6.017], [6.57, 6.749, 5.736], [5.331, 7.991, 8.825], [3.713, 6.039, 5.908], [9.44, 8.628, 7.572], [3.912, 6.239, 7.512], [5.762, 2.792, 10.002], [4.549, 9.369, 8.952], [3.191, 7.465, 14.655], [8.556, 4.02, 8.333], [9.779, 0.637, 7.521], [7.032, 3.183, 12.302], [10.583, 6.804, 12.472], [2.232, 6.563, 5.515], [0.519, 2.318, 10.352], [5.487, 5.334, 9.43], [3.961, 3.114, 18.804], [8.283, 3.23, 9.739], [0.208, 8.081, 11.452], [7.074, 5.351, 5.085], [8.817, 5.601, 8.656], [9.631, 4.155, 11.967], [9.993, 3.36, 5.848], [0.56, 4.897, 9.903], [2.447, 0.68, 10.99], [3.708, 4.437, 5.56], [0.513, 10.222, 9.531], [3.584, 1.677, 6.168], [3.057, 0.414, 17.879], [7.146, 3.866, 5.754], [3.495, 3.984, 10.307], [1.634, 8.781, 11.83], [8.32, 9.867, 9.363], [2.934, 9.684, 11.443], [5.812, 2.971, 5.524], [0.845, 2.618, 19.047], [1.12, 6.713, 23.448], [8.123, 6.713, 23.441], [4.623, 0.094, 21.97], [6.372, 2.759, 23.071], [8.122, 0.096, 21.972], [6.372, 4.229, 21.678], [9.874, 6.758, 21.485], [9.871, 2.758, 23.077], [3.524, 5.949, 12.418], [1.598, 9.452, 18.141], [8.64, 2.829, 19.128], [6.138, 3.133, 14.08], [6.373, 6.757, 21.485], [9.873, 4.23, 21.687], [4.834, 0.917, 16.68], [9.53, 5.329, 14.592], [4.618, 5.886, 19.698], [6.651, 8.526, 16.645], [8.123, 5.344, 21.968], [8.118, 3.906, 23.498], [1.251, 5.217, 19.914], [1.123, 5.346, 21.973], [10.016, 4.326, 19.081], [8.317, 9.522, 16.001], [8.296, 5.5, 19.84], [8.927, 5.99, 16.538], [2.7, 1.678, 19.428], [6.021, 5.201, 14.327], [4.934, 4.312, 16.209], [2.869, 1.51, 21.488], [2.871, 9.482, 21.687], [9.729, 1.117, 19.133], [1.202, 0.228, 19.784], [7.649, 3.091, 15.418], [1.12, 0.096, 21.974], [6.374, 1.506, 21.488], [6.366, 9.85, 19.467], [2.868, 6.761, 21.49], [10.027, 9.351, 14.078], [4.622, 5.345, 21.969], [6.385, 10.367, 17.522], [4.624, 6.711, 23.444], [6.341, 2.298, 17.479], [9.871, 9.481, 21.682], [4.623, 3.904, 23.496], [4.62, 0.21, 19.904], [6.373, 9.479, 21.681], [6.597, 6.551, 19.325], [7.75, 8.206, 20.041], [8.032, 7.478, 17.766], [1.122, 1.464, 23.448], [6.965, 5.294, 17.246], [9.595, 7.725, 19.417], [2.872, 2.758, 23.074], [6.96, 9.731, 13.486], [8.121, 9.155, 23.498], [1.119, 9.156, 23.499], [10.004, 9.447, 18.386], [0.89, 10.033, 16.34], [2.666, 6.42, 19.196], [2.871, 8.009, 23.075], [4.623, 9.153, 23.498], [1.122, 3.906, 23.501], [10.159, 6.205, 18.177], [8.122, 1.464, 23.447], [9.352, 4.108, 17.148], [4.621, 1.462, 23.443], [2.872, 4.231, 21.685], [9.872, 1.51, 21.491], [6.372, 8.007, 23.071], [9.871, 8.008, 23.071], [3.505, 9.013, 10.112], [7.965, 2.701, 17.13], [10.242, 7.555, 16.008], [5.682, 8.178, 18.519], [8.756, 9.987, 13.064], [3.294, 4.332, 12.028], [1.319, 7.932, 19.474], [8.952, 1.329, 17.184], [5.325, 1.531, 14.922], [4.654, 9.343, 15.98], [2.568, 5.143, 17.542], [2.851, 7.917, 17.399], [5.048, 6.907, 16.379], [3.118, 2.501, 16.413], [9.076, 1.025, 13.019], [6.454, 9.039, 11.135], [8.109, 0.262, 19.891], [6.73, 6.559, 13.784], [4.269, 3.411, 12.987], [4.005, 7.001, 13.469], [9.393, 5.614, 12.969], [7.258, 6.912, 15.317], [3.617, 3.827, 17.255], [4.212, 9.684, 12.492], [9.977, 9.18, 15.821]]}, "run_times": ["melt and quench of 2 cells with the learned potential PET-MAD, 64 runs (169 atoms): 3,076 to 5,686 s each on 4 vCPUs (AMD EPYC, Intel Xeon).", "r²SCAN relaxation, 127 runs (169 atoms): 107 to 1,197 s each on 16 vCPUs (AMD EPYC, Intel Xeon).", "HSE06 single point, 4 runs (169 atoms): 589 to 665 s each on 16 vCPUs (AMD EPYC)."]}